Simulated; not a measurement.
{"fragment": "tmm", "formula": "C4H6", "abbreviations": {"tmm": "trimethylenemethane, C4H6"}, "face": "NiAl(100)", "about": "Part of a network of reactions for the thermal atomic layer deposition of NiAl on itself. The slab was cut from the crystal at rev-vdW-DF2's lattice (a = 2.881 Å), and is 8.6 Å thick, with its lowest 57% of atoms held and Al outermost. In rev-vdW-DF2 its surface energy is 26% above that of the lowest face that was tried, (110), at chemical potentials midway between those of the film's equilibria with its two neighbouring solids. In rev-vdW-DF2's tests of this slab with Cl, CO and an adatom, a finer k-mesh than the energies' moved an energy of adsorption by up to 0.02 eV (1.4%), a wider cell (where the site was the same) by 0.007 eV (0.4%), and more held layers by 0.03 eV (1.9%), where the percentages are of those energies' mean size.", "method": "Plane-wave PAW DFT. rev-vdW-DF2 made the structures and vibrations, from starts that learned potentials proposed, and r²SCAN+rVV10, optB88-vdW and RPBE are single points on those structures. optB88-vdW is close kin to rev-vdW-DF2, so their agreement shows little, and RPBE has no dispersion, so it binds large fragments too weakly. A star marks what is adsorbed. Each fragment is alone in its cell on a clean face, where a film that grows is crowded and rough. Energies are electronic, with no zero-point energy unless they say so. The slab is Al48Ni36, with its lowest 48 atoms held, in a cell of 1.00 nm² by 27.5 Å, with a dipole correction. Its k-mesh is 2×2 shifted for structures and 3×3 shifted for energies, which are extrapolated from a Gaussian smearing of 0.2 eV. Each energy had a search for lower electronic states. rev-vdW-DF2's also tested for a magnet, and the other methods have spin only where it found one. Free molecules and solids were relaxed in rev-vdW-DF2 too, in cells and meshes of their own, and each method has one cutoff for them and the slab. Atoms count as bonded within 1.22 times the sum of their covalent radii plus 0.1 Å, and hollows of different stacking aren't told apart. Wavenumbers are with the slab held still, so by the reduced mass the stretch of a bond to one of its atoms is too low, by up to about half where that atom is much the lighter.", "search": "The learned potential PET-MAD relaxed 112 starts, which were made by docking it at random sites. It then tried 64 changes to the lowest. Another learned potential relaxed 144 more starts. DFT relaxed 2 of the proposed structures.", "known_errors": ["Against 9 binding energies of H, O and small molecules on Ru, Rh and Ir, derived from measurements, the mean absolute error was 0.33 eV (29% of the mean size) in rev-vdW-DF2, 0.49 (43%) in r²SCAN+rVV10, 0.33 (29%) in optB88-vdW and 0.29 (25%) in RPBE. In rev-vdW-DF2, all of them were too strong. RPBE's error is mostly that of NH₃ and two alkanes, which it binds too weakly or not at all. In rev-vdW-DF2, 7 differences between them of over 0.2 eV (0.61 on average) were 25% off, and 100% had the right sign. So rev-vdW-DF2 missed our pass mark (0.2 eV and 25%, with differences under 50% off and 85% right in sign). Trends between faces are barely tested. No measured case had a halogen, a precursor or a large ligand, or was on Mo or a compound.", "A random 75 early fragments were searched again, about three times as hard and from another seed. In rev-vdW-DF2 that found a state over 0.1 eV lower (3% of a mean formation energy) in 6 of them, by at most 0.8 eV. The larger ones among them had had about 50 to 65 starts on PET-MAD, where later ones have 112."], "first_starts_that_became_something_else_on_PET-MAD": {"cyclo[C(CH2)CH2CH2]*": 5}, "formation_energy_eV": {"reaction": "4 CH4(g) → tmm* + 5 H2(g)", "rev-vdW-DF2": 1.72, "r²SCAN+rVV10": 2.0, "optB88-vdW": 1.63, "RPBE": 3.01, "range": "1.38 eV, 66% of their mean size (0.37 eV without RPBE)", "signs": "agree"}, "in_rev-vdW-DF2": {"bonded": "C to 1 Al (×3)", "bonds_to_the_slab_Å": {"C1–Al(s)": [2.13], "C5–Al(s)": [2.13], "C8–Al(s)": [2.12]}, "own_bonds_Å": {"C1–C4": 1.46, "C4–C5": 1.45, "C4–C8": 1.43}, "bader_charge_e": -1.52, "bader_charges_e": {"C1": -0.54, "C4": -0.01, "C5": -0.54, "C8": -0.51}, "work_function_eV": {"clean": 4.22, "with_it": 3.9}, "largest_move_of_a_slab_atom_Å": 0.19, "poses_and_their_eV_above_it_on_the_structures_mesh": [["C to 1 Al (×3)", 0.0], ["C to 1 Al (×2)", 1.76]], "structure_Å": "C1 0.00 0.00 2.15; H2 -0.67 0.69 2.68; H3 1.05 0.16 2.44; C4 -0.44 -1.38 2.23; C5 0.48 -2.50 2.15; H6 1.51 -2.27 2.45; H7 0.11 -3.40 2.68; C8 -1.84 -1.65 2.15; H9 -2.17 -2.65 2.48; H10 -2.51 -0.85 2.47; Al(s) -0.18 0.65 0.13; Al(s) 0.56 -3.16 0.13; Al(s) -1.95 -1.67 0.04"}, "run_times": ["a search for a fragment's poses with the learned potential PET-MAD (94 atoms): 389 s on 16 vCPUs (Intel Xeon).", "relaxations with a learned potential, and not DFT (94 atoms): 20 s on one shared H100.", "rev-vdW-DF2 relaxation of a slab, 3 runs (84 to 94 atoms): 52 to 144 s each on 16 vCPUs (AMD EPYC, Intel Xeon).", "rev-vdW-DF2 single point on a slab, with a search for lower electronic states, 3 runs (84 to 94 atoms): 37 to 278 s each on 16 vCPUs (AMD EPYC, Intel Xeon).", "r²SCAN+rVV10 single point on a slab, with a search for lower electronic states, 2 runs (84 to 94 atoms): 130 to 153 s each on 16 vCPUs (AMD EPYC).", "optB88-vdW single point on a slab, with a search for lower electronic states, 2 runs (84 to 94 atoms): 56 to 73 s each on 16 vCPUs (AMD EPYC, Intel Xeon).", "RPBE single point on a slab, with a search for lower electronic states, 2 runs (84 to 94 atoms): 36 to 44 s each on 16 vCPUs (AMD EPYC, Intel Xeon).", "rev-vdW-DF2 force constants of an adsorbate by finite differences in the DFT code, 2 runs (94 atoms): 454 to 487 s each on 16 vCPUs (AMD EPYC)."]}